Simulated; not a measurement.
{"formula": "La2Co2Br", "space_group": "P-6m2", "property": "plasma frequency and Fermi velocity", "method": {"name": "r²SCAN", "program": "The DFT code and BoltzTraP2 26.3.1", "known_error": "In our tests on 28 metals, its plasma frequencies missed the measured ones by 13% in the median and were mostly too high, most of all in the magnets Fe and FeSn, at 1.7 and 2.6 times the measured."}, "notes": ["BoltzTraP2 interpolated the bands from 336 irreducible k-points. The sums over the Fermi surface are at 300 K, without spin–orbit coupling. The plasma frequency is Drude's, unscreened. All electrons are taken to have one mean free path λ, which isn't calculated. Correlations that make electrons heavier are left out.", "These are the figures of the magnetic order that is given, and can change much with that order.", "The remaining notes are on the crystal's structure and ground state.", "r²SCAN can give a metal moments that are too large, or that the real one lacks, and can choose the wrong order."], "caution": "The crystal's structure or ground state is in some doubt; see the notes after the results.", "values": {"plasma_frequency_eV": 1.98, "rms_fermi_velocity_1e5_m_per_s": 2.7, "resistivity_times_mean_free_path_1e-16_ohm_m2": 38.2, "lowest_plasma_frequency_eV": 0.94, "highest_plasma_frequency_eV": 2.33, "resistivity_times_mean_free_path_along_best_axis_1e-16_ohm_m2": 29.1, "resistivity_times_mean_free_path_along_worst_axis_1e-16_ohm_m2": 102, "spin_polarisation_of_current_percent": -10}, "structure": {"cell": {"a": 4.068, "c": 8.678}, "sites": [["La", "2g", 0, 0, 0.2219], ["Co", "1c", "1/3", "2/3", 0], ["Co", "1e", "2/3", "1/3", 0], ["Br", "1d", "1/3", "2/3", 0.5]], "relaxed_in": "r²SCAN", "starting_structure": "a calculated one, made by putting other elements into a structure from the Materials Project or the Crystallography Open Database and relaxing it with the learned potential PET-OMat"}, "ground_state": {"method": "r²SCAN", "program": "dft", "energy_above_hull_meV_per_atom": 0, "magnetic_order": "ferromagnetic", "kind_of_order_is_decided_in_this_method": false}, "notes_on_the_results": {"notes": ["The plasma frequency is 2.33 eV in the ab plane and 0.94 along c, with a root mean square of 1.98.", "The resistivity times λ is 29.1 × 10⁻¹⁶ Ω m² in the ab plane and 102 along c, with a harmonic mean of 38.2.", "The mean plasma frequency is 1.33 eV for the majority spin and 1.47 eV for the minority spin, which add in squares. In these sums the two spins have 0.16 and 0.35 states per eV and atom, with root-mean-square velocities of 3.28 and 2.40 × 10⁵ m/s. With one relaxation time, the current's spin polarisation is 10%, in favour of the minority spin.", "The remaining notes are on the crystal's structure and ground state.", "The magnetic order is undecided, since the lowest states are too close to rank with confidence."]}, "run_times": {"this_property": ["r²SCAN single point with band energies (5 atoms, 864 k-points, bands at 76 k-points, spin-polarised): 71 s on 4 vCPUs (Intel Xeon).", "r²SCAN single point with band energies, 4 runs (5 atoms, 864 k-points, spin-polarised): from 11 s (bands at 336 k-points) to 34 s (bands at 320 k-points) on 16 vCPUs, summing to 74 s.", "BoltzTraP2, band interpolation and Boltzmann transport, 3 runs (5 atoms): from 5 s (7 bands, 76 irreducible k-points) to 8 s (8 bands, 336 irreducible k-points) on 4 vCPUs (AMD EPYC), summing to 20 s.", "Together these used 26 vCPU-minutes."]}}